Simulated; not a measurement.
{"formula": "BaBi2B4O10", "space_group": "P2_1/c", "property": "point defect", "of": {"defect": "K on Ba's site"}, "method": {"name": "DD-RSH-CAM supercell at one k-point, with the atoms held where r²SCAN left them after a search in PBEsol, and corrected for its size", "program": "VASP 6.6.1, with our DFT code for the band gap and the permittivities, and pydefect 0.10.1 for the correction", "known_error": "Four deep acceptors' levels were 0.4 to 1.2 eV deeper than measured."}, "notes": ["Charges from +1 to −1 were calculated, in a supercell of 136 atoms whose images lie 12.0 Å apart. There, at one mean-value k-point, away from Γ, VASP relaxed ten defect structures with PBEsol, and then, with r²SCAN, the best at each charge that the defect held. A relaxation stops, often at its first step in the second functional, once it is predicted to gain under 4 meV more in the first or 8 meV in the second, and that gain is counted. One that runs out of steps may have up to 50 meV left. The size correction (after Kumagai and Oba) uses a static permittivity of 11.1 to 16.0 by axis.", "This K has no valence electron left to give once the defect's charge is −1, so at +1 the further holes are on the host's atoms. Only the nearest neighbours are listed, so longer bonds may be left out.", "The remaining notes are on the crystal's structure and ground state.", "With spin–orbit coupling a gap in r²SCAN is usually too narrow, so it needn't be nearer the real one than the gap without."], "caution": "Some of these results are doubtful; see the notes after them.", "values": {"host_band_gap_eV": 5.88, "stable_charges": [1, 0, -1], "further_charges_may_be_stable": true, "transition_levels": [{"charges": "+1/0", "above_valence_band_eV": 0.02, "below_conduction_band_eV": 5.86}, {"charges": "0/-1", "above_valence_band_eV": 1.07, "below_conduction_band_eV": 4.81}]}, "structure": {"cell": {"a": 10.173, "b": 6.392, "c": 12.491, "beta": 102.99}, "sites": [["Ba", "4e", 0.1276, 0.0936, 0.3765], ["Bi", "4e", 0.273, 0.6493, 0.6283], ["Bi", "4e", 0.4834, 0.178, 0.6169], ["B", "4e", 0.0063, 0.1094, 0.1048], ["B", "4e", 0.1971, 0.1292, 0.659], ["B", "4e", 0.2166, 0.5842, 0.3276], ["B", "4e", 0.3879, 0.2049, 0.8297], ["O", "4e", 0.0556, 0.5818, 0.6374], ["O", "4e", 0.0889, 0.2353, 0.5766], ["O", "4e", 0.1264, 0.6641, 0.3996], ["O", "4e", 0.1323, 0.0083, 0.73], ["O", "4e", 0.2733, 0.5024, 0.0966], ["O", "4e", 0.2874, 0.7272, 0.7982], ["O", "4e", 0.2889, 0.2124, 0.2257], ["O", "4e", 0.313, 0.0653, 0.8885], ["O", "4e", 0.4385, 0.124, 0.4054], ["O", "4e", 0.4959, 0.0965, 0.7901]], "relaxed_in": "r²SCAN", "starting_structure": "a calculated one from the Materials Project"}, "ground_state": {"method": "r²SCAN", "program": "our DFT code", "energy_above_hull_meV_per_atom": 0, "magnetic_order": "none"}, "notes_on_the_results": {"notes": ["VASP then ran DD-RSH-CAM on three of the defect's structures and on the perfect cell, with the atoms held. Those are the states that were stable in r²SCAN or might become so, and the hybrid hasn't tested any other charge. The valence-band top is the perfect cell's highest level, moved by r²SCAN's step from its k-point to the true top, and the gap of 5.9 eV is DD-RSH-CAM's by our DFT code. These values leave out spin–orbit coupling, which narrows the ground state's gap by 0.41 eV. DD-RSH-CAM's share of exact exchange falls from 100% at short range to 26% at long range, which is the inverse of the crystal's electronic permittivity, and is half way between at 0.3 Å.", "As the Fermi level rises through the gap, the defect's charge goes from +1 to 0, then −1. (+1/0) lies 0.02 eV above the valence-band top and 5.86 eV below the conduction-band bottom. (0/−1) lies 1.07 eV above the valence-band top and 4.81 eV below the conduction-band bottom.", "Counting from the valence-band top, the study from r²SCAN's energies, in HSE06's gap of 4.7 eV, has (0/−1) at 0.80 eV. That puts (0/−1) 3.89 eV below HSE06's conduction-band bottom. That study's energy at a charge of 0 isn't plain r²SCAN's, whose self-interaction tends to spread a carrier. The trapped hole's energy is taken from its orbital, as calculated in the same structure without that carrier.", "At a charge of −1, it has 12 O at 2.77 to 3.21 Å and 3 B at 3.14 to 3.36 Å, where Ba had 12 O at 2.76 to 3.19 Å and 3 B at 3.12 to 3.36 Å. At a charge of 0, with one unpaired electron and 84% of the atoms' spin on two O, it has 12 O at 2.75 to 3.24 Å and 3 B at 3.16 to 3.35 Å, where Ba had 12 O at 2.76 to 3.19 Å and 3 B at 3.12 to 3.36 Å. At a charge of +1, it has 10 O at 2.58 to 3.28 Å and 3 B at 3.08 to 3.38 Å, where Ba had 12 O at 2.76 to 3.19 Å and 3 B at 3.12 to 3.36 Å (of which 2 O are now 3.37 to 3.62 Å away), and one O atom has moved 1.7 Å off its site, and two O have formed a bond of 1.49 Å.", "At a charge of +1, DD-RSH-CAM leaves a force of 1.6 eV/Å, net of any in the perfect cell, on an atom, so that state might gain up to some tenths of an eV by relaxing. With self-interaction taken out, the study in r²SCAN traps a hole 0.80 eV from the valence-band top, at a charge of 0. Methods can differ by half an eV or more on such a carrier, even on one structure.", "No starting structure put a second hole into the first one's distortion, so a state with two may lie lower than any here, which would deepen its level or add one.", "The level (+1/0) lies so near the valence-band top that the charge +1 may not be stable. In the study in r²SCAN, the last hole at a charge of +1 is bound hardly more deeply, if at all, than one that traps itself in the perfect crystal, which gains 0.51 eV with its self-interaction avoided. So it may belong or pass to the host, and that charge may not be stable. In our tests on nine oxides of Zn, Cd or main-group metals, DD-RSH-CAM's gap was always wider than the measured one, by 0.7 eV on average. So this gap may be too wide, and levels may lie nearer one edge or both than is given.", "The remaining notes are on the crystal's structure and ground state.", "The ground state's band edges weren't searched for again with spin–orbit coupling, so its gap with that may be too wide.", "Without spin–orbit coupling, a wide gap in r²SCAN of an oxide of Bi is typically within about 10% of the measured edge of absorption."]}, "run_times": {"this_property": ["Our DFT code, r²SCAN DFPT permittivity and Born charges with their ground state (68 atoms, 18 k-points, further k-points of its own for the field's response): 6 s on one H100 GPU.", "Our DFT code, RPA@r²SCAN dielectric matrix at one q-point with its ground state (68 atoms, 2 k-points, 3,302 empty bands, 100 eV screening cutoff): 6.2 min on 16 vCPUs (AMD EPYC).", "Our DFT code, DD-RSH-CAM single point (68 atoms, 12 k-points): 6.3 min on 32 vCPUs (AMD EPYC).", "Our DFT code, DD-RSH-CAM's screened stand-in single point with band energies (68 atoms, 12 k-points, bands at 2 k-points): 6.2 min on 32 vCPUs (AMD EPYC).", "Our DFT code, r²SCAN single point (68 atoms, 18 k-points): 20 s on 16 vCPUs (AMD EPYC).", "Our DFT code, HSE06 single point with band energies (68 atoms, 12 k-points, bands at 2 k-points): 6.1 min on 32 vCPUs (AMD EPYC).", "Our DFT code, r²SCAN single point with band energies (68 atoms, 30 k-points, bands at 4 k-points): 18 s on 16 vCPUs (AMD EPYC).", "Our DFT code, r²SCAN DFPT Γ-point phonons, permittivity and Born charges with their ground state (68 atoms, 18 k-points, further k-points of its own for the field's response): 7.0 min on 16 vCPUs (AMD EPYC).", "pydefect, finite-size charge corrections, 22 runs: 2 to 9 s each on 4 vCPUs, summing to 99 s.", "Its runs, timed or not, include those on the perfect crystal, and the semilocal search for the defect's structures."]}}